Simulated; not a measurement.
{"material": "amorphous TiO₂", "defect": "H in place of O", "method": "These results are calculated by density functional theory, in the hybrid HSE06 unless a key names another functional. The film is modelled by 6 periodic cells, with no surface, which were chosen from 8 for a low energy and a wide gap. First the learned potential PET-MAD-S 1.6 quenched them from the melt at about 50 K/ps, with springs to keep hot anions from pairing. r²SCAN then aged each by keeping whichever of over 100 local disturbances lowered it, and r²SCAN+rVV10 relaxed it to zero stress. Plain r²SCAN then relaxed its atoms once more. Each site is a random O atom of a cell. The film only relaxes about the defect, and isn't melted or annealed with it, so an impurity that was there during growth may be bonded otherwise. Our plane-wave PAW DFT code relaxed each charge at fixed volume and spin, first in r²SCAN (500 eV) from distorted starts and from the neighbouring charges' structures, and then in HSE06 (450 eV) from the best of those, at Γ. Spin–orbit coupling and zero-point motion are left out. Charged cells have Kumagai and Oba's correction, and vertical levels that of Gake et al., both in our own code, with the film's dielectric constants from perturbation theory in r²SCAN, at Γ in one to three of its cells.", "known_error": "In our tests, mostly on vacancies, H and main-group guests in oxides and nitrides, a site's thermodynamic level in HSE06 moved by 0.05 eV in VASP at the same structures (root mean square), by 0.2 in a cell four times as large, and by 0.2 with 60% more starts, which moved a mean of six sites by 0.1. Most hardly moved, and a few by 1 eV or more. Those starts moved HSE06's vertical levels by 0.4 eV, and formation energies in both HSE06 and r²SCAN by 0.2, apart from two sites in Si₃N₄. Where we compared them, HSE06's gaps of such cells lay from about 1.5 eV under measured ones (SiO₂ and AlN) to about 1 over (Nb₂O₅), so whether a level near an edge is in a real film's gap isn't settled.", "check_against_measurements": "In HSE06, eleven vertical levels in amorphous oxides were 0.9 eV from measured absorption, photoemission and detrapping energies (root mean square), which misses our bar of 0.6, though an absorption also has the attraction that these leave out. The error in a change was 1.2 eV, against 2.1 for predicting none. HSE06's thermodynamic levels in two silicate glasses failed against redox potentials in melts: under 80% of pairs were in order, and changes were worse than predicting none. A melt compensates each charge and these cells don't, and the errors follow the defect's charge, by about 1 eV for each unit.", "definitions": "A level is the Fermi level at which two relaxed charges are equal in energy, whatever barrier lies between them. A vertical level keeps the atoms of its first charge, and has no attraction between electron and hole. Each method's edges are its own highest filled and lowest empty levels of the same cell with nothing added. They can be tail states, and they and the film's own traps can lie on the miscoordinated atoms that a fast quench leaves. U is the level at which a charge gains an electron less that at which it loses one. It is given only at sites where every carrier is on or beside the defect, so its mean needn't be the difference of the mean levels. A carrier counts as spread if under about half of it lies in a sphere of 15 atoms' volume. So small a cell can't hold a shallow, hydrogen-like state. A state with no unpaired electron is spin-restricted. Each method has its own state of each charge, which is the lowest that it found, except that one with a spread carrier has to be 0.7 eV lower to count, and one with a carrier trapped elsewhere 0.5 eV. Charges that weren't tried can be lower, as the film itself can trap further carriers. A bond is any contact within 0.45 Å of the covalent radii's sum that no third atom bridges at over 80°. Formation energies have the Fermi level at the method's own valence edge, and exchange atoms with H₂ molecules and O₂ molecules. They leave out what the glass itself gained, where undoing the defect shows a gain. An atom's spin or share is that in its Voronoi cell.", "charges_tried": ["+1", "0", "−1"], "site": "6 of 6", "place_angstrom": [7.33, 10.29, 2.22], "bonds_of_the_O_that_was_there_in_r2scan": "Ti at 1.79, Ti at 1.84 Å", "the_host_cells_atoms_by_number_of_bonds_in_r2scan": {"O": {"2": 15, "3": 45, "4": 12}, "Ti": {"5": 8, "6": 23, "7": 5}}, "structure_before_relaxing_made_from_the_r2scan_host": {"lattice_angstrom": [[10.582, -0.169, -0.152], [-0.168, 10.951, 0.12], [-0.153, 0.122, 10.548]], "positions_angstrom": {"O1": [-0.01, 3.15, 8.22], "O2": [9.37, 5.27, 8.88], "O3": [4.66, -0.02, 1.69], "O4": [3.52, 3.83, 6.7], "O5": [1.16, 2.45, 2.52], "O6": [7.96, 3.39, 7.78], "O7": [9.93, 7.89, 6.51], "O8": [0.43, 7.26, 8.75], "O9": [1.83, 9.92, 9.15], "O10": [1.32, 9.81, 6.56], "O11": [4.61, 10.17, 10.16], "O12": [5.74, 5.97, 4.16], "O13": [5.62, 3.78, 8.56], "O14": [8.03, 3.57, 0.27], "O15": [0.67, 0.61, 4.63], "O16": [9.16, 1.46, 3.09], "O17": [7.42, 1.65, 5.21], "O18": [1.47, 5.74, 0.22], "O19": [4.72, 2.76, 0.78], "O20": [10.18, -0.33, 0.87], "O21": [1.76, 2.77, 5.14], "O22": [5.36, 8.09, 8.54], "O23": [0.26, 4.29, 3.61], "O24": [9.64, 9.71, 8.53], "O25": [5.68, 10.99, 4.35], "O26": [4.63, 3.5, 3.89], "O27": [6.1, 4.71, 1.46], "O28": [6.47, 1.17, 0.17], "O29": [2.71, 4.11, 1.88], "O30": [10.23, 8.82, 3.35], "O31": [8.55, 1.42, 9.38], "O32": [3.77, 10.02, 7.43], "O33": [6.11, 7.77, 0.71], "O34": [7.59, 6.44, 2.45], "O35": [2.42, 8.8, 2.45], "O36": [0.41, 1.0, 9.59], "O37": [1.6, 11.02, 2.26], "O38": [7.51, 7.66, 5.13], "O39": [1.88, 4.78, 8.23], "O40": [8.64, 7.13, 0.03], "O41": [3.81, 5.35, 9.89], "O42": [2.73, 7.62, 7.74], "O43": [9.64, 6.5, 4.27], "O44": [8.19, 5.31, 6.35], "O45": [0.36, 5.3, 6.32], "O46": [4.0, 1.53, 8.75], "O47": [7.36, 9.68, 10.12], "O48": [9.75, 5.23, 1.09], "O49": [1.84, 1.57, 7.21], "O50": [6.51, 9.68, 6.74], "O51": [2.88, 5.04, 4.55], "O52": [3.11, 10.13, 4.9], "O53": [6.7, 5.86, 9.69], "O54": [5.56, 5.92, 6.8], "O55": [6.58, 1.99, 2.82], "O56": [8.51, 10.13, 4.84], "O57": [3.34, 1.38, 3.77], "O58": [4.65, 8.32, 5.73], "O59": [1.79, 7.45, 5.09], "O60": [7.66, 7.31, 7.89], "O61": [5.93, 3.48, 5.94], "O62": [0.57, 8.12, 0.8], "O63": [5.29, 8.68, 2.81], "O64": [2.96, 7.82, 10.3], "O65": [0.15, 3.09, 0.41], "O66": [2.66, 1.29, 0.13], "O67": [7.97, 4.11, 4.16], "O68": [9.87, 2.75, 5.64], "O69": [4.68, 1.25, 6.09], "O70": [1.31, 6.26, 2.64], "O71": [4.0, 6.35, 1.9], "Ti72": [6.78, 5.05, 8.0], "Ti73": [7.83, 5.43, 0.76], "Ti74": [2.17, 0.76, 5.47], "Ti75": [6.95, 7.91, 9.56], "Ti76": [10.16, 6.58, 10.28], "Ti77": [2.37, 7.3, 1.41], "Ti78": [5.65, 1.98, 4.56], "Ti79": [6.58, 2.72, 1.18], "Ti80": [0.74, 4.36, 1.75], "Ti81": [4.63, 4.91, 5.28], "Ti82": [11.09, 9.3, 1.92], "Ti83": [7.84, 5.87, 4.22], "Ti84": [0.95, 1.36, 0.87], "Ti85": [4.27, 4.63, 0.94], "Ti86": [-0.04, 2.32, 4.13], "Ti87": [3.79, 9.01, 8.99], "Ti88": [0.86, 6.01, 4.39], "Ti89": [5.02, 10.27, 5.98], "Ti90": [7.78, 0.33, 3.63], "Ti91": [4.69, 2.73, 7.41], "Ti92": [8.13, 3.26, 5.85], "Ti93": [9.2, 3.14, 9.23], "Ti94": [3.24, 10.59, 3.04], "Ti95": [9.7, 6.07, 7.18], "Ti96": [6.29, 7.83, 6.63], "Ti97": [2.78, 3.29, 3.62], "Ti98": [9.21, 8.47, 4.88], "Ti99": [4.68, 1.02, -0.04], "Ti100": [2.35, 6.23, 9.11], "Ti101": [1.21, 3.59, 6.98], "Ti102": [0.48, 9.05, 8.02], "Ti103": [9.09, -0.21, 9.76], "Ti104": [2.06, 0.79, 8.9], "Ti105": [2.75, 8.54, 6.1], "Ti106": [5.65, 6.99, 2.47], "Ti107": [5.99, 9.63, 1.24], "H108": [7.33, 10.29, 2.22]}}, "gap_in_hse06_ev": 4.19, "gap_in_r2scan_ev": 2.93, "levels": [{"charges": "+1/0", "above_valence_edge_in_hse06_ev": 3.37, "below_conduction_edge_in_hse06_ev": 0.81, "above_valence_edge_in_r2scan_ev": 2.81, "notes_on_hse06": ["Here the spin changes on the atoms beside the H, and hardly on the H itself."]}, {"charges": "0/−1", "above_valence_edge_in_hse06_ev": 3.5, "below_conduction_edge_in_hse06_ev": 0.68, "above_valence_edge_in_r2scan_ev": 2.91, "notes_on_hse06": ["Here a carrier lies mainly on the film's atoms beyond the defect's first neighbours at charge −1, in a trap that the film has anyway or that the defect made."]}], "vertical_levels": [{"from_charge": "0", "to_charge": "+1", "above_valence_edge_in_hse06_ev": 2.4, "below_conduction_edge_in_hse06_ev": 1.78}], "states_in_hse06": [{"charge": "+1", "unpaired_electrons": 0, "lowest_of_the_charges_tried_at_fermi_levels": "below 3.37 eV", "formation_energy_in_hse06_ev": 0.7, "formation_energy_in_r2scan_ev": 1.64, "correction_included_in_hse06_ev": -0.03, "bonds_of_the_added_H": "Ti at 1.84, Ti at 1.94 Å", "unpaired_electrons_tried_in_either_method": [0], "starts": {"HSE06": 1, "r²SCAN": 6}, "largest_force_ev_per_angstrom": 0.04, "relaxed_positions_of_atoms_that_moved_over_0.15_angstrom": {"O56": [8.42, 10.03, 4.64], "O63": [5.55, 8.73, 2.75], "H108": [7.23, 10.46, 2.17]}}, {"charge": "0", "unpaired_electrons": 1, "carriers": "on or beside the defect", "lowest_of_the_charges_tried_at_fermi_levels": "above 3.37 eV and below 3.50 eV", "formation_energy_in_hse06_ev": 4.07, "formation_energy_in_r2scan_ev": 4.45, "bonds_of_the_added_H": "Ti at 1.84, Ti at 1.89 Å", "atoms_with_most_spin": [{"atom": "Ti107", "spin": 0.85, "from_the_added_atom_angstrom": 1.9, "bonds": "H at 1.89, O at 2.04, O at 2.04, O at 2.08, O at 2.14, O at 2.24, O at 2.37 Å"}], "unpaired_electrons_tried_in_either_method": [1], "starts": {"HSE06": 1, "r²SCAN": 6}, "largest_force_ev_per_angstrom": 0.016, "relaxed_positions_of_atoms_that_moved_over_0.15_angstrom": {"O28": [6.43, 1.02, 0.31], "O63": [5.53, 8.7, 2.84], "Ti90": [7.79, 0.39, 3.77], "H108": [7.33, 10.48, 2.29]}}, {"charge": "−1", "unpaired_electrons": 2, "carriers": "some trapped elsewhere in the film", "lowest_of_the_charges_tried_at_fermi_levels": "above 3.50 eV", "formation_energy_in_hse06_ev": 7.57, "formation_energy_in_r2scan_ev": 7.36, "correction_included_in_hse06_ev": 0.09, "bonds_of_the_added_H": "Ti at 1.84, Ti at 1.89 Å", "atoms_with_most_spin": [{"atom": "Ti107", "spin": 0.85, "from_the_added_atom_angstrom": 1.9, "bonds": "H at 1.89, O at 2.04, O at 2.05, O at 2.08, O at 2.12, O at 2.23, O at 2.39 Å"}, {"atom": "Ti101", "spin": 0.82, "from_the_added_atom_angstrom": 7.4, "bonds": "O at 1.92, O at 1.97, O at 2.05, O at 2.10, O at 2.20, O at 2.21, O at 2.42 Å"}], "other_minima": [{"uncorrected_energy_over_this_in_hse06_ev": 0.31, "unpaired_electrons": 2}, {"uncorrected_energy_over_this_in_hse06_ev": 0.46, "unpaired_electrons": 2}, {"uncorrected_energy_over_this_in_hse06_ev": 1.25, "unpaired_electrons": 0, "carriers": "some spread over the cell"}], "unpaired_electrons_tried_in_either_method": [0, 2], "starts": {"HSE06": 4, "r²SCAN": 13}, "largest_force_ev_per_angstrom": 0.026, "relaxed_positions_of_atoms_that_moved_over_0.15_angstrom": {"O28": [6.43, 1.05, 0.3], "O63": [5.51, 8.71, 2.83], "Ti90": [7.79, 0.4, 3.76], "H108": [7.34, 10.48, 2.28]}}]}